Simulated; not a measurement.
{"material": "amorphous Zr₀.₈Hf₀.₂O₂ on SiGe", "family": "amorphous insulators on silicon, germanium and other cubic channels", "design": {"channel": "SiGe", "host": "Zr", "guest": "Hf", "share": 0.2, "nitrogen": 0}, "what": "one periodic stack of amorphous Zr₀.₈Hf₀.₂O₂ and SiGe(001), with two interfaces", "formula": "Hf8Zr32Ge44O96Si44", "method": "A stack is periodic, with two abrupt interfaces on SiGe(001), and has no native oxide, interlayer, hydrogen or fixed charge. The insulator has just enough extra anions to take the electrons of the faces' cut bonds. The channel is an unstrained, ordered cell of eight atoms, and not a random alloy. The insulator was melted and quenched between the faces by the learned potential PET-MAD, with every mass set to 25 u, under restraints that keep the channel whole, its back bonds free of anions, the anions apart and the film unpolarised. Then r²SCAN relaxed it for up to about eight steps at one k-point, with the channel's inner planes held, and lined up the two sides by the potentials at their atoms. The insulator's edges are medians over 6 cells of the glass alone, which PET-MAD quenched and r²SCAN relaxed. They are from PBE0 with 1/ε∞ of exact exchange, in one snapshot of PET-MAD's zero-point and 300 K vibrations. The channel's edges are HSE06's at r²SCAN's lattice, with the valence edge raised as spin–orbit coupling raises r²SCAN's. The code is our DFT code, but for the channel's lattice and spin–orbit shift and the glass's ε∞, which are VASP's.", "check_against_measurements": {"summary": "This method failed its check, against internal photoemission from one group on 12 channels and photoemission from seven groups on silicon. Between channels, a change in the insulator's conduction edge over the channel's valence edge was 0.68 eV off (root mean square), where 0.5 was allowed and predicting no change gives 0.70. A change of insulator was 0.69 eV off for electrons, against 0.64, and 0.87 for holes, against 0.92. Without silica, both were about twice as far off as predicting no change. Against internal photoemission, the conduction edges of insulators other than silica lay 0.5 eV too low on silicon, on average, and 0.5 eV too high on germanium. Barriers for holes were 0.7 eV too high on average, and Al₂O₃'s and HfO₂'s on silicon 0.9 to 2.3 eV too high. Nine of the alloy channels weren't compared, SiGe among them. The channel's gap, which the barrier for electrons subtracts, is unchecked, as are the density, the permittivity and the bonds.", "properties": {}}, "caveats": ["The potential feels no long-range field, and it sets where the ions near the interface end up, and so the interface's dipole. Melting eight pairs again in r²SCAN moved their mean barriers by up to 0.7 eV, and the standard errors leave that out.", "A stack has a gap if r²SCAN gives it over 0.3 eV at its one k-point. The others are averaged in, and the mean is unsound if they are the majority.", "By our own rule, a cell is partly crystallised if its cations' strongest Bragg peak is over half a perfect crystal's. Glassy ones have 0.15 to 0.4 of it, and some lie between.", "The hybrid's gaps of these glasses can miss those of real films by about 2 eV either way. Silica's is 9.9 eV against a measured 8.9 (Afanas'ev and Stesmans, 2000)."], "this_stack": {"electron_barrier_ev": 0.987, "hole_barrier_ev": 3.657, "r2scan_gap_at_one_k_point_ev": 0.99}, "mean_of_all_stacks": {"electron_barrier_ev": 1.478, "hole_barrier_ev": 3.165, "percent_with_a_gap": 90.0}, "partly_crystallised": false, "strongest_bragg_peak_of_the_cations": 0.259, "mean_atom_of_the_channel_faces": {"bonds_to_insulator_anions": 2.188, "bonds_to_insulator_cations": 0.0, "bonds_along_the_face": 0.0, "share_with_under_four_bonds": 0.0}, "largest_force_left_ev_angstrom": 0.101, "quench_ps": 13.8, "structure_from_learned_potential": {"lattice_angstrom": [[11.106, 0.0, 0.0], [0.0, 11.106, 0.0], [0.0, 0.0, 30.696]], "sites_fractional": [["Si", 0.9911, 0.9892, 0.4494], ["Ge", 0.2905, 0.2952, 0.4582], ["Si", 0.0418, 0.5205, 0.4567], ["Ge", 0.2513, 0.7381, 0.445], ["Si", 0.5586, 0.0438, 0.4714], ["Ge", 0.7717, 0.26, 0.4483], ["Si", 0.5023, 0.4865, 0.4755], ["Ge", 0.7865, 0.7793, 0.4501], ["Si", 0.1357, 0.3828, 0.4086], ["Ge", 0.402, 0.1279, 0.4152], ["Si", 0.1255, 0.8778, 0.4052], ["Ge", 0.4054, 0.6174, 0.4073], ["Si", 0.6171, 0.3897, 0.413], ["Ge", 0.8956, 0.1295, 0.4028], ["Si", 0.626, 0.8933, 0.41], ["Ge", 0.8938, 0.6228, 0.4104], ["Si", 0.0154, 0.2594, 0.3614], ["Ge", 0.2567, 0.0102, 0.3649], ["Si", 0.006, 0.7512, 0.3614], ["Ge", 0.2571, 0.5098, 0.3622], ["Si", 0.5088, 0.2559, 0.3642], ["Ge", 0.7517, 0.0065, 0.3617], ["Si", 0.5116, 0.7592, 0.3629], ["Ge", 0.749, 0.5047, 0.3654], ["Si", 0.1223, 0.125, 0.3166], ["Ge", 0.3778, 0.375, 0.3166], ["Si", 0.1223, 0.625, 0.3166], ["Ge", 0.3778, 0.875, 0.3166], ["Si", 0.6223, 0.125, 0.3166], ["Ge", 0.8778, 0.375, 0.3166], ["Si", 0.6223, 0.625, 0.3166], ["Ge", 0.8778, 0.875, 0.3166], ["Si", 0.0027, 0.0, 0.2714], ["Ge", 0.2472, 0.25, 0.2714], ["Si", 0.0027, 0.5, 0.2714], ["Ge", 0.2472, 0.75, 0.2714], ["Si", 0.5027, 0.0, 0.2714], ["Ge", 0.7472, 0.25, 0.2714], ["Si", 0.5027, 0.5, 0.2714], ["Ge", 0.7472, 0.75, 0.2714], ["Si", 0.1223, 0.375, 0.2261], ["Ge", 0.3778, 0.125, 0.2261], ["Si", 0.1223, 0.875, 0.2261], ["Ge", 0.3778, 0.625, 0.2261], ["Si", 0.6223, 0.375, 0.2261], ["Ge", 0.8778, 0.125, 0.2261], ["Si", 0.6223, 0.875, 0.2261], ["Ge", 0.8778, 0.625, 0.2261], ["Si", 0.0027, 0.25, 0.1809], ["Ge", 0.2472, 0.0, 0.1809], ["Si", 0.0027, 0.75, 0.1809], ["Ge", 0.2472, 0.5, 0.1809], ["Si", 0.5027, 0.25, 0.1809], ["Ge", 0.7472, 0.0, 0.1809], ["Si", 0.5027, 0.75, 0.1809], ["Ge", 0.7472, 0.5, 0.1809], ["Si", 0.1223, 0.125, 0.1357], ["Ge", 0.3778, 0.375, 0.1357], ["Si", 0.1223, 0.625, 0.1357], ["Ge", 0.3778, 0.875, 0.1357], ["Si", 0.6223, 0.125, 0.1357], ["Ge", 0.8778, 0.375, 0.1357], ["Si", 0.6223, 0.625, 0.1357], ["Ge", 0.8778, 0.875, 0.1357], ["Si", 0.9984, 0.0048, 0.0944], ["Ge", 0.2466, 0.252, 0.0888], ["Si", 0.0051, 0.5011, 0.0881], ["Ge", 0.2467, 0.7479, 0.0892], ["Si", 0.5026, 0.9994, 0.0877], ["Ge", 0.745, 0.2503, 0.0893], ["Si", 0.5027, 0.5039, 0.09], ["Ge", 0.7461, 0.7486, 0.0892], ["Si", 0.1216, 0.3748, 0.0406], ["Ge", 0.3851, 0.135, 0.0429], ["Si", 0.112, 0.8835, 0.0503], ["Ge", 0.3944, 0.641, 0.0436], ["Si", 0.6255, 0.3808, 0.0442], ["Ge", 0.8841, 0.1262, 0.0471], ["Si", 0.6117, 0.8609, 0.0416], ["Ge", 0.8896, 0.6375, 0.0435], ["Si", 0.0234, 0.2188, 0.9982], ["Ge", 0.231, 0.0161, 0.0062], ["Si", 0.9848, 0.7912, 0.9982], ["Ge", 0.2737, 0.4964, 0.0001], ["Si", 0.4813, 0.2878, 0.9976], ["Ge", 0.7653, 0.9786, 0.006], ["Si", 0.5468, 0.7222, 0.9815], ["Ge", 0.7567, 0.514, 0.0002], ["Zr", 0.8541, 0.9641, 0.6532], ["Zr", 0.6344, 0.7128, 0.6921], ["Hf", 0.1766, 0.2537, 0.8629], ["O", 0.1039, 0.4316, 0.5835], ["Zr", 0.639, 0.2537, 0.5316], ["O", 0.9111, 0.6071, 0.5828], ["O", 0.9829, 0.2185, 0.5677], ["O", 0.2788, 0.8266, 0.6197], ["O", 0.4638, 0.6983, 0.8089], ["O", 0.0823, 0.763, 0.9616], ["O", 0.8677, 0.8681, 0.9766], ["O", 0.4856, 0.1414, 0.505], ["O", 0.2498, 0.8179, 0.7108], ["Hf", 0.1846, 0.5296, 0.8873], ["Zr", 0.9231, 0.3774, 0.5623], ["Hf", 0.1047, 0.5586, 0.7465], ["Zr", 0.8831, 0.7748, 0.7414], ["O", 0.5721, 0.2841, 0.6793], ["O", 0.3837, 0.2079, 0.7826], ["O", 0.9294, 0.0881, 0.7902], ["Zr", 0.9535, 0.275, 0.7881], ["O", 0.371, 0.8324, 0.8799], ["Zr", 0.5015, 0.9055, 0.6189], ["O", 0.7624, 0.9104, 0.7768], ["Zr", 0.9329, 0.3792, 0.9109], ["O", 0.1269, 0.3661, 0.9137], ["O", 0.3641, 0.508, 0.6644], ["O", 0.6932, 0.7959, 0.5841], ["Zr", 0.7564, 0.07, 0.81], ["O", 0.6529, 0.0104, 0.6355], ["O", 0.2278, 0.6292, 0.7897], ["O", 0.6307, 0.8185, 0.8557], ["O", 0.8772, 0.9718, 0.5875], ["O", 0.684, 0.1323, 0.4765], ["Zr", 0.2358, 0.1169, 0.6557], ["Zr", 0.4036, 0.5203, 0.811], ["Zr", 0.2676, 0.784, 0.825], ["O", 0.0343, 0.0619, 0.4919], ["O", 0.2584, 0.2704, 0.5153], ["O", 0.0386, 0.6976, 0.7074], ["O", 0.2673, 0.4006, 0.8442], ["O", 0.5466, 0.5133, 0.8616], ["Zr", 0.4275, 0.0992, 0.8279], ["O", 0.3289, 0.4757, 0.5844], ["O", 0.619, 0.7857, 0.9381], ["O", 0.0057, 0.5299, 0.8709], ["O", 0.6241, 0.5987, 0.9849], ["O", 0.2093, 0.045, 0.5594], ["Zr", 0.4637, 0.4085, 0.706], ["O", 0.7469, 0.2905, 0.5849], ["O", 0.778, 0.5077, 0.8209], ["O", 0.0602, 0.8534, 0.5524], ["O", 0.5661, 0.2038, 0.8605], ["Hf", 0.6702, 0.1728, 0.9135], ["Zr", 0.9675, 0.5885, 0.6472], ["O", 0.1435, 0.175, 0.8029], ["O", 0.0236, 0.4597, 0.5054], ["O", 0.5994, 0.5347, 0.7054], ["O", 0.8069, 0.317, 0.5031], ["O", 0.279, 0.9278, 0.9619], ["O", 0.5345, 0.1966, 0.5842], ["O", 0.4133, 0.9814, 0.5707], ["O", 0.1513, 0.6162, 0.4714], ["O", 0.3438, 0.6043, 0.8684], ["Zr", 0.3424, 0.6477, 0.6142], ["O", 0.0866, 0.4598, 0.6879], ["O", 0.9859, 0.2786, 0.8543], ["O", 0.1571, 0.6381, 0.6371], ["O", 0.7758, 0.7346, 0.508], ["O", 0.0444, 0.2074, 0.7305], ["Zr", 0.8815, 0.7799, 0.567], ["Zr", 0.6581, 0.1957, 0.6335], ["O", 0.448, 0.7555, 0.5693], ["O", 0.1022, 0.9976, 0.6418], ["O", 0.8168, 0.6147, 0.6926], ["Zr", 0.2309, 0.274, 0.7532], ["O", 0.7661, 0.2548, 0.803], ["O", 0.4989, 0.7346, 0.649], ["O", 0.3063, 0.2341, 0.6101], ["O", 0.8411, 0.4851, 0.9522], ["O", 0.715, 0.0275, 0.953], ["O", 0.1573, 0.7266, 0.8769], ["Hf", 0.0761, 0.0233, 0.76], ["O", 0.5376, 0.62, 0.4927], ["O", 0.5682, 0.4293, 0.7797], ["O", 0.7569, 0.3179, 0.8935], ["O", 0.236, 0.6648, 0.5542], ["O", 0.2336, 0.0744, 0.7248], ["O", 0.7596, 0.0367, 0.8741], ["O", 0.4271, 0.7008, 0.949], ["Zr", 0.7522, 0.8704, 0.9072], ["O", 0.9506, 0.783, 0.8015], ["O", 0.3987, 0.0058, 0.6652], ["Zr", 0.251, 0.7717, 0.9338], ["O", 0.8904, 0.8945, 0.4665], ["O", 0.5841, 0.0308, 0.7981], ["Zr", 0.5031, 0.7029, 0.8833], ["O", 0.3957, 0.9247, 0.7955], ["Hf", 0.36, 0.155, 0.5544], ["O", 0.1267, 0.1243, 0.9827], ["Zr", 0.6528, 0.3798, 0.8385], ["O", 0.2251, 0.5718, 0.9493], ["Hf", 0.5923, 0.8426, 0.7897], ["Zr", 0.5951, 0.7627, 0.5289], ["O", 0.9474, 0.7884, 0.6352], ["Zr", 0.952, 0.2918, 0.6787], ["O", 0.2959, 0.8323, 0.4893], ["Zr", 0.1278, 0.8168, 0.6607], ["O", 0.836, 0.1513, 0.6634], ["O", 0.1635, 0.9066, 0.7953], ["O", 0.574, 0.9243, 0.5024], ["O", 0.9328, 0.5809, 0.7681], ["O", 0.9757, 0.9313, 0.7137], ["Zr", 0.0288, 0.0464, 0.5563], ["O", 0.3038, 0.1346, 0.8734], ["O", 0.9397, 0.251, 0.9567], ["O", 0.3343, 0.4377, 0.7548], ["O", 0.1046, 0.2465, 0.6478], ["O", 0.3778, 0.3806, 0.9807], ["O", 0.304, 0.2854, 0.6913], ["Zr", 0.2572, 0.8566, 0.5511], ["Hf", 0.9035, 0.6431, 0.8369], ["Zr", 0.3658, 0.9332, 0.7272], ["O", 0.8522, 0.7415, 0.887], ["O", 0.0965, 0.397, 0.7763], ["O", 0.5263, 0.8357, 0.727], ["Zr", 0.7517, 0.5085, 0.7493], ["O", 0.5576, 0.3976, 0.5137], ["O", 0.8591, 0.3658, 0.7329], ["O", 0.9034, 0.4149, 0.6327], ["O", 0.7036, 0.6952, 0.7603], ["O", 0.3546, 0.451, 0.479], ["Zr", 0.224, 0.3946, 0.6355], ["O", 0.7603, 0.8448, 0.6887], ["O", 0.5551, 0.2317, 0.9568], ["Zr", 0.2111, 0.4987, 0.5339]]}, "structure_after_r2scan": {"lattice_angstrom": [[11.106, 0.0, 0.0], [0.0, 11.106, 0.0], [0.0, 0.0, 30.696]], "sites_fractional": [["Si", 0.9907, 0.9783, 0.4513], ["Ge", 0.2791, 0.2847, 0.457], ["Si", 0.032, 0.5132, 0.4543], ["Ge", 0.2428, 0.7281, 0.4442], ["Si", 0.5416, 0.0307, 0.4655], ["Ge", 0.7608, 0.2455, 0.4467], ["Si", 0.4899, 0.474, 0.4708], ["Ge", 0.7783, 0.778, 0.4505], ["Si", 0.129, 0.3762, 0.4078], ["Ge", 0.3936, 0.1253, 0.4139], ["Si", 0.1214, 0.8695, 0.4053], ["Ge", 0.401, 0.6117, 0.4081], ["Si", 0.614, 0.3794, 0.4124], ["Ge", 0.897, 0.1229, 0.4048], ["Si", 0.6235, 0.8889, 0.4088], ["Ge", 0.8851, 0.6218, 0.4109], ["Si", 0.0103, 0.2547, 0.361], ["Ge", 0.2516, 0.005, 0.3646], ["Si", 0.0009, 0.7473, 0.361], ["Ge", 0.2533, 0.5055, 0.3621], ["Si", 0.5042, 0.2514, 0.3633], ["Ge", 0.7515, 0.0032, 0.3616], ["Si", 0.5064, 0.7549, 0.3628], ["Ge", 0.7451, 0.5001, 0.3651], ["Si", 0.1223, 0.125, 0.3166], ["Ge", 0.3778, 0.375, 0.3166], ["Si", 0.1223, 0.625, 0.3166], ["Ge", 0.3778, 0.875, 0.3166], ["Si", 0.6223, 0.125, 0.3166], ["Ge", 0.8778, 0.375, 0.3166], ["Si", 0.6223, 0.625, 0.3166], ["Ge", 0.8778, 0.875, 0.3166], ["Si", 0.0027, 0.0, 0.2714], ["Ge", 0.2472, 0.25, 0.2714], ["Si", 0.0027, 0.5, 0.2714], ["Ge", 0.2472, 0.75, 0.2714], ["Si", 0.5027, 0.0, 0.2714], ["Ge", 0.7472, 0.25, 0.2714], ["Si", 0.5027, 0.5, 0.2714], ["Ge", 0.7472, 0.75, 0.2714], ["Si", 0.1223, 0.375, 0.2261], ["Ge", 0.3778, 0.125, 0.2261], ["Si", 0.1223, 0.875, 0.2261], ["Ge", 0.3778, 0.625, 0.2261], ["Si", 0.6223, 0.375, 0.2261], ["Ge", 0.8778, 0.125, 0.2261], ["Si", 0.6223, 0.875, 0.2261], ["Ge", 0.8778, 0.625, 0.2261], ["Si", 0.0027, 0.25, 0.1809], ["Ge", 0.2472, 0.0, 0.1809], ["Si", 0.0027, 0.75, 0.1809], ["Ge", 0.2472, 0.5, 0.1809], ["Si", 0.5027, 0.25, 0.1809], ["Ge", 0.7472, 0.0, 0.1809], ["Si", 0.5027, 0.75, 0.1809], ["Ge", 0.7472, 0.5, 0.1809], ["Si", 0.1223, 0.125, 0.1357], ["Ge", 0.3778, 0.375, 0.1357], ["Si", 0.1223, 0.625, 0.1357], ["Ge", 0.3778, 0.875, 0.1357], ["Si", 0.6223, 0.125, 0.1357], ["Ge", 0.8778, 0.375, 0.1357], ["Si", 0.6223, 0.625, 0.1357], ["Ge", 0.8778, 0.875, 0.1357], ["Si", 0.9979, 0.0039, 0.0942], ["Ge", 0.2458, 0.2495, 0.0888], ["Si", 0.0027, 0.4995, 0.0879], ["Ge", 0.2458, 0.7484, 0.0888], ["Si", 0.502, 0.9974, 0.0878], ["Ge", 0.7444, 0.2492, 0.0894], ["Si", 0.5016, 0.5035, 0.0895], ["Ge", 0.7453, 0.7478, 0.0892], ["Si", 0.1156, 0.3681, 0.0404], ["Ge", 0.3791, 0.1268, 0.0421], ["Si", 0.107, 0.8788, 0.0495], ["Ge", 0.3847, 0.6322, 0.0413], ["Si", 0.6193, 0.3746, 0.0437], ["Ge", 0.879, 0.1209, 0.0462], ["Si", 0.6081, 0.8566, 0.0409], ["Ge", 0.8809, 0.6291, 0.0423], ["Si", 0.0188, 0.2117, 0.9982], ["Ge", 0.224, 0.0085, 0.0046], ["Si", 0.9769, 0.7826, 0.999], ["Ge", 0.265, 0.484, 0.9995], ["Si", 0.474, 0.2799, 0.9982], ["Ge", 0.7608, 0.9711, 0.006], ["Si", 0.5275, 0.7118, 0.9831], ["Ge", 0.7425, 0.5077, 0.9988], ["Zr", 0.834, 0.9466, 0.6528], ["Zr", 0.6127, 0.691, 0.6915], ["Hf", 0.1565, 0.2368, 0.8617], ["O", 0.085, 0.4116, 0.581], ["Zr", 0.622, 0.2371, 0.5284], ["O", 0.8883, 0.5938, 0.5819], ["O", 0.9637, 0.1991, 0.5641], ["O", 0.2535, 0.8065, 0.6201], ["O", 0.4412, 0.6776, 0.8064], ["O", 0.0718, 0.7502, 0.9617], ["O", 0.8599, 0.8578, 0.9764], ["O", 0.4727, 0.1228, 0.5039], ["O", 0.2275, 0.8009, 0.7099], ["Hf", 0.1665, 0.514, 0.8869], ["Zr", 0.9038, 0.3583, 0.5598], ["Hf", 0.0806, 0.5375, 0.7459], ["Zr", 0.8597, 0.7539, 0.741], ["O", 0.5548, 0.2669, 0.6775], ["O", 0.3635, 0.1807, 0.7794], ["O", 0.911, 0.0659, 0.7895], ["Zr", 0.9331, 0.2526, 0.7873], ["O", 0.3571, 0.814, 0.8772], ["Zr", 0.4998, 0.8826, 0.6148], ["O", 0.7377, 0.8911, 0.773], ["Zr", 0.9134, 0.3632, 0.9102], ["O", 0.1093, 0.3509, 0.9118], ["O", 0.3436, 0.4875, 0.6629], ["O", 0.6553, 0.7963, 0.5833], ["Zr", 0.7378, 0.0453, 0.8088], ["O", 0.6398, 0.9977, 0.6352], ["O", 0.2033, 0.6079, 0.7891], ["O", 0.6179, 0.7858, 0.8542], ["O", 0.8583, 0.955, 0.5868], ["O", 0.6689, 0.1191, 0.4731], ["Zr", 0.2159, 0.0926, 0.6506], ["Zr", 0.3834, 0.5, 0.8102], ["Zr", 0.2482, 0.7644, 0.8234], ["O", 0.0427, 0.0404, 0.4951], ["O", 0.2498, 0.2516, 0.514], ["O", 0.0157, 0.676, 0.7064], ["O", 0.2486, 0.3821, 0.8428], ["O", 0.5266, 0.4918, 0.8601], ["Zr", 0.404, 0.0761, 0.8266], ["O", 0.3084, 0.4596, 0.5833], ["O", 0.5949, 0.7823, 0.9384], ["O", 0.9869, 0.514, 0.8695], ["O", 0.6127, 0.5918, 0.9808], ["O", 0.1984, 0.0288, 0.5693], ["Zr", 0.4423, 0.3869, 0.7044], ["O", 0.7298, 0.2752, 0.5827], ["O", 0.7574, 0.4837, 0.8204], ["O", 0.0399, 0.8343, 0.552], ["O", 0.5418, 0.1856, 0.8603], ["Hf", 0.6498, 0.1534, 0.9126], ["Zr", 0.9442, 0.5696, 0.646], ["O", 0.1237, 0.1552, 0.8012], ["O", 0.01, 0.4502, 0.5028], ["O", 0.5771, 0.5141, 0.7051], ["O", 0.7927, 0.3019, 0.5019], ["O", 0.2674, 0.9179, 0.9595], ["O", 0.5182, 0.1817, 0.5827], ["O", 0.4043, 0.96, 0.5682], ["O", 0.143, 0.6059, 0.4702], ["O", 0.326, 0.5855, 0.8672], ["Zr", 0.3214, 0.6298, 0.6141], ["O", 0.0635, 0.4383, 0.687], ["O", 0.9676, 0.26, 0.8529], ["O", 0.1333, 0.618, 0.6366], ["O", 0.7575, 0.7336, 0.5085], ["O", 0.0226, 0.1872, 0.7295], ["Zr", 0.8695, 0.7683, 0.5654], ["Zr", 0.6433, 0.1819, 0.6317], ["O", 0.4238, 0.7372, 0.5677], ["O", 0.0703, 0.9771, 0.6403], ["O", 0.7944, 0.5918, 0.6916], ["Zr", 0.211, 0.2527, 0.7511], ["O", 0.7446, 0.23, 0.8018], ["O", 0.4795, 0.715, 0.6474], ["O", 0.2914, 0.2201, 0.6087], ["O", 0.8231, 0.4725, 0.95], ["O", 0.7076, 0.0155, 0.9524], ["O", 0.1423, 0.7108, 0.8765], ["Hf", 0.0582, 0.0017, 0.7591], ["O", 0.5288, 0.6026, 0.4927], ["O", 0.5487, 0.4055, 0.779], ["O", 0.7392, 0.2953, 0.8926], ["O", 0.2163, 0.6486, 0.5539], ["O", 0.2093, 0.0521, 0.721], ["O", 0.7367, 0.0122, 0.8727], ["O", 0.4101, 0.6856, 0.9479], ["Zr", 0.736, 0.852, 0.9087], ["O", 0.9199, 0.7633, 0.8018], ["O", 0.3802, 0.9875, 0.6623], ["Zr", 0.2368, 0.76, 0.9331], ["O", 0.8828, 0.8911, 0.4684], ["O", 0.5633, 0.0027, 0.8024], ["Zr", 0.4857, 0.6822, 0.8836], ["O", 0.3715, 0.905, 0.7919], ["Hf", 0.3498, 0.1371, 0.5538], ["O", 0.1225, 0.1194, 0.9811], ["Zr", 0.6303, 0.3556, 0.8377], ["O", 0.2112, 0.5558, 0.9484], ["Hf", 0.5692, 0.819, 0.7894], ["Zr", 0.5712, 0.7521, 0.5256], ["O", 0.9243, 0.7706, 0.6343], ["Zr", 0.9356, 0.2745, 0.6778], ["O", 0.2801, 0.8211, 0.4899], ["Zr", 0.1037, 0.7967, 0.6605], ["O", 0.8198, 0.1352, 0.6618], ["O", 0.138, 0.8863, 0.7968], ["O", 0.5479, 0.9068, 0.4957], ["O", 0.9103, 0.5617, 0.7677], ["O", 0.9562, 0.9082, 0.7138], ["Zr", 0.017, 0.0285, 0.5596], ["O", 0.2803, 0.1137, 0.8712], ["O", 0.9322, 0.2424, 0.957], ["O", 0.315, 0.4153, 0.7537], ["O", 0.0859, 0.224, 0.6454], ["O", 0.3725, 0.3729, 0.9796], ["O", 0.2835, 0.2646, 0.6894], ["Zr", 0.2469, 0.8377, 0.5518], ["Hf", 0.8759, 0.6235, 0.8377], ["Zr", 0.3487, 0.9152, 0.7231], ["O", 0.8331, 0.7189, 0.8893], ["O", 0.0754, 0.3755, 0.775], ["O", 0.5071, 0.8151, 0.7259], ["Zr", 0.7299, 0.4863, 0.7488], ["O", 0.5419, 0.379, 0.5094], ["O", 0.8378, 0.3459, 0.7319], ["O", 0.8849, 0.3957, 0.6307], ["O", 0.6818, 0.6737, 0.7595], ["O", 0.3411, 0.4375, 0.4774], ["Zr", 0.205, 0.3736, 0.6331], ["O", 0.7391, 0.8229, 0.6866], ["O", 0.5448, 0.2193, 0.9574], ["Zr", 0.194, 0.4836, 0.5318]]}, "definitions": "The barrier for holes is the channel's valence edge less the insulator's, and that for electrons is the insulator's conduction edge less the channel's. By our own rule, the glass's valence edge passes over one filled level for every 20 anions, which in oxides usually puts it 0.2 to 0.7 eV under the highest, and with nitrogen can put it further. Its conduction edge passes over up to as many empty levels that are spread over fewer than ten atoms.", "run_times": ["r²SCAN and HSE06 on the channel's crystal in our DFT code (8 atoms): 40 s on 16 vCPUs (AMD EPYC).", "melt, quench and vibrations of the glass with PET-MAD, 6 runs (105 atoms): 776 to 2,480 s each on 4 vCPUs (AMD EPYC, Intel Xeon).", "r²SCAN relaxation of the glass in our DFT code, 6 runs (105 atoms): 126 to 591 s each on 16 vCPUs (AMD EPYC, Intel Xeon).", "levels of the glass in our DFT code, once with HSE06 and twice with dielectric-dependent PBE0, 6 runs (105 atoms): 230 to 538 s each on 16 vCPUs (AMD EPYC, Intel Xeon).", "melt and quench of the insulator on the channel with PET-MAD, 10 runs (224 atoms): 1,192 to 1,478 s each on 16 vCPUs (AMD EPYC).", "r²SCAN relaxation of the stack in our DFT code, 10 runs (224 atoms): 234 to 833 s each on 16 vCPUs (AMD EPYC, Intel Xeon)."]}